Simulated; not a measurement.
{"formula": "HgCd2Te2Se", "space_group": "Cmc2_1", "property": "surface energy and band edges", "of": {"face": "(1 0 0)", "terminations": ["HgSe, with Cd at 2.14 Å beneath it as cut", "Cd, with Te at 0.10 Å beneath it as cut"]}, "method": {"name": "r²SCAN+rVV10 on a slab, with HSE06 for the band edges that are marked so", "program": "dft", "known_error": "In our tests on ten faces, ionisation energies were on average 0.4 eV off in HSE06 and 0.8 in r²SCAN, and up to 1.1 and 1.7 too low (MgO), and seven faces' affinities 0.3 and 0.4 eV off on average, and up to 0.9 and 1.2; the surface energy is untested."}, "notes": ["The cut breaks 3.5 Cd–Se (2.64 Å) and 3.5 Hg–Te (2.81 Å) bonds per nm², for the two new faces together.", "The slab's two sides differ, so its energy and stress are their means, and any pair of numbers is in the order of the terminations.", "The slab is bare and stoichiometric. A learned potential (PET-OMat) chose its cut and starting positions, from which r²SCAN+rVV10 relaxed it, with its middle held. A reconstruction may have been missed.", "The remaining notes are on the crystal's structure and ground state.", "Without spin–orbit coupling, a narrow gap in r²SCAN+rVV10 of a compound of Sb, Te, Hg or Tl can be too wide as well as too narrow.", "With spin–orbit coupling a gap in r²SCAN+rVV10 is usually too narrow, so it needn't be nearer the real one than the gap without."], "values": {"mean_surface_energy_J_per_m2": 0.31, "ionisation_energy_eV": [5.5, 5.42], "electron_affinity_eV": [4.91, 4.83], "ionisation_energy_hse06_eV": [5.73, 5.65], "electron_affinity_hse06_eV": [4.72, 4.64], "mean_tensile_surface_stress_averaged_over_directions_N_per_m": 0.2, "outer_atoms_move_out_from_slab_middle_A": [{"Hg": -0.56, "Se": 0.11}, {"Cd": -0.62}]}, "structure": {"cell": {"a": 13.528, "b": 7.801, "c": 7.404}, "sites": [["Hg", "4a", 0, 0.1631, 0], ["Cd", "8b", 0.158, 0.3232, 0.4751], ["Te", "8b", 0.1656, 0.3336, 0.8561], ["Se", "4a", 0, 0.1575, 0.361]], "relaxed_in": "r²SCAN+rVV10", "starting_structure": "a calculated one from the Alexandria database", "slab": {"atoms": 36, "thickness_A": 20.3, "surface_cell": {"a": 7.4, "b": 7.8, "gamma": 90.0}}}, "ground_state": {"method": "r²SCAN+rVV10", "program": "dft", "energy_above_hull_meV_per_atom": 35, "magnetic_order": "none"}, "notes_on_the_results": {"notes": ["The values leave out spin–orbit coupling, which takes the crystal's gap from 0.59 to 0.40 eV, and can move both band edges.", "Another cut of this face gives 0.34 J/m²."]}, "run_times": {"this_property": ["The learned potential PET-OMat, first guess at the structure, which DFT may not use (12 atoms): 9 s on 4 vCPUs (AMD EPYC).", "The learned potential PET-OMat, screening and relaxations of candidate slabs, 3 runs (at most 128 atoms): from 51 s (1 face) to 4.1 min (12 faces) on 16 vCPUs (AMD EPYC), summing to 5.9 min.", "r²SCAN+rVV10 relaxation in a fixed cell, 8 runs (cell with vacuum): from 23 s (24 atoms, 9 k-points, 4 steps) to 86 s (60 atoms, 6 k-points, 7 steps) on 16 vCPUs, summing to 6.3 min.", "r²SCAN+rVV10 single point, 12 runs (cell with vacuum): from 16 s (24 atoms, 9 k-points) to 80 s (60 atoms, 12 k-points) on 16 vCPUs (AMD EPYC), summing to 7.3 min.", "r²SCAN+rVV10 single point, 4 runs: from 35 s (24 atoms, 9 k-points, cell with vacuum) to 71 s (12 atoms, 80 k-points) on 4 vCPUs, summing to 3.8 min.", "r²SCAN+rVV10 single point with band energies, 4 runs (cell with vacuum): from 77 s (36 atoms, 16 k-points, bands at 16 k-points) to 3.5 min (60 atoms, 12 k-points, bands at 14 k-points) on 16 vCPUs (AMD EPYC), summing to 7.5 min.", "r²SCAN+rVV10 single point with band energies, 2 runs (12 atoms, bands at 1 k-point): 30 s (36 k-points) and 42 s (60 k-points) on 4 vCPUs (Intel Xeon).", "HSE06 single point (12 atoms, 36 k-points): 22 s on 16 vCPUs (AMD EPYC).", "HSE06 single point, 4 runs (cell with vacuum): from 1.7 min (24 atoms, 9 k-points) to 5.3 min (36 atoms, 6 k-points) on 16 vCPUs (AMD EPYC), summing to 11 min.", "Together these used 11 vCPU-hours.", "These runs were for 4 cuts of its faces together."]}}